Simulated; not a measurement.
{"formula": "CuPdS2", "space_group": "Pmna", "property": "optical response and colour of a metal", "method": {"name": "r²SCAN", "program": "dft", "known_error": "In our tests on 21 metals, its reflectance near 633 nm missed the measured one by 4 percentage points in the median, but by 19 to 28 in copper, TiN and AuAl₂, and in an earlier test by 38 in VN."}, "notes": ["The spectrum is that of independent particles, without local fields or spin–orbit coupling. The free electrons' damping isn't calculated, but taken as 0.1 eV. The transitions between bands are smeared by 0.1 eV, and their lifetimes, which would smooth peaks and dips, are left out.", "A reflectance is a flat surface's at normal incidence, and the colour is that of its mirror reflection in daylight. They and ε are means over polarisations. The film is free-standing and has that mean ε, and the sunlight is AM1.5G. The sphere is far smaller than the wavelength, and a value for a range is a mean over photon energy.", "r²SCAN puts the filled d bands of Cu too high, so any transitions from them begin too low, in a true metal by some tenths of an eV.", "The lowest plasmon is taken as the first energy at which ε₁ rises through zero with an ε₂ under 2, or under 5 if that zero is sharp. The strongest peak of energy loss can lie far higher. Over 8 eV ε₁ often grazes zero, so the plasmon can be many eV wide, and another zero could have counted. Its energy hasn't been tested against measurement."], "structure": {"cell": {"a": 6.075, "b": 4.818, "c": 5.016}, "sites": [["Cu", "2a", 0, 0, 0], ["Pd", "2c", 0.5, 0.5, 0], ["S", "4g", 0.25, 0.2417, 0.25]], "relaxed_in": "r²SCAN", "starting_structure": "a calculated one, made by putting other elements into a structure from the Materials Project or the Crystallography Open Database and relaxing it with the learned potential PET-OMat"}, "values": {"unscreened_plasma_energy_of_free_electrons_eV": 2.91, "least_unscreened_plasma_energy_over_polarisations_eV": 2.33, "polarisation_of_plasmon_and_onset": "along a", "lowest_plasmon_eV": 20.32, "interband_onset_eV": null, "reflectance_percent": {"450 nm": 36, "550 nm": 38, "633 nm": 37, "650 nm": 37}, "permittivity_at_633_nm": {"ε1": 7.5, "ε2": 11}, "interband_ε2": {"0.5 eV": 8.8, "0.75 eV": 7.0, "1 eV": 4.6, "1.25 eV": 6.5, "1.5 eV": 14, "2 eV": 11, "3 eV": 9.6, "5 eV": 6.5}, "colour_CIELAB": {"L*": 68, "a*": -1, "b*": 2, "C*": 3}, "sunlight_absorbed_by_an_opaque_piece_percent": 62, "daylight_through_a_10_nm_film_percent": 38, "width_of_hyperbolic_range_eV": 0.0, "absorption_of_a_small_sphere_in_water_um2_per_um3": {"400 to 700 nm": 15, "700 to 1350 nm": 5.8}, "mean_interband_ε2_from_800_to_2500_nm": 8.0}, "ground_state": {"method": "r²SCAN", "program": "dft", "energy_above_hull_meV_per_atom": 35, "magnetic_order": "none"}, "notes_on_the_results": {"notes": ["The free electrons' plasma energy is 2.91 eV (3.3 along a, 2.3 along b and 3.0 along c). The plasmon is given for light polarised along a, where the crystal conducts best. That polarisation's ε₁ first rises through zero at 0.88 eV, but with an ε₂ of 9.6 that is too damped to count as a plasmon. The lowest zero that is sharp, or has little loss, is the plasmon at 20.32 eV.", "Up to 8 eV, the mean ε₂ of the transitions between bands has local peaks of 11 at 0.6 eV, 14 at 1.5 eV, 11 at 2.1 eV and 6.5 at 5.0 eV. For light polarised along a, the ε₂ of the transitions between bands is already over 1 at 0.3 eV, the lowest energy that is looked at, so no onset is given. A clear window, in which it stays under 1 just above the plasmon, is looked for only where the plasmon lies under 5 eV.", "At 633 nm, by axis, ε is 8.2 + 15i along a, 6.6 + 9.3i along b and 7.9 + 8.0i along c. Depending on the polarisation, it reflects 43% along a, 35% along b and 33% along c, a contrast of 10 points.", "Between 0.5 and 5 eV, a small sphere of it in water absorbs with its most prominent peak at 4.28 eV, where its cross-section for each volume is 45 μm² per μm³ and ε is −1.5 + 6.7i for the polarisation that absorbs most. The sphere's plasmon needs ε₁ near −3.5 and a small ε₂.", "From 5.04 eV to 6.48 eV, ε₁ is negative for one polarisation and positive for another, and that is the widest of several such stretches. But to count as hyperbolic it has to be larger in size than ε₂ in both, and no such range is 0.05 eV wide. Within that stretch it comes nearest at 5.84 eV, where ε is −2.4 + 4.9i along a, 2.2 + 5.3i along b and 2.4 + 5.2i along c."]}, "run_times": {"this_property": ["r²SCAN single point with independent-particle optics (8 atoms, 420 k-points, 210-point k-mesh for the optics, 104 bands, k·p interpolation between the k-points): 59 s on 4 vCPUs (AMD EPYC)."]}}